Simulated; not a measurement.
{"material": "amorphous Ge₃₀Te₃₇Se₃₃", "family": "infrared chalcogenide glasses", "design": {"base": "Se", "second": "Te", "second_percent": 37, "third": "Ge", "third_percent": 30, "fourth": null, "fourth_percent": 0}, "nominal_atomic_percent": {"Ge": 30.0, "Se": 33.0, "Te": 37.0}, "method": "One cell of this glass, which learned potentials quenched from the melt and DFT then relaxed. One cell's values scatter about the glass's. The melts were cooled under a load, which was chosen to bring six trial glasses near their measured densities. So fast a quench leaves more disorder than a real glass has, and the composition may really crystallise or unmix. The cells were relaxed in r²SCAN+rVV10 at one k-point, without spin, first by VASP and then more tightly by our DFT code, which moved this cell's atoms by up to 1.46 Å. The density, the neighbours, the spectrum and HSE06's levels are our DFT code's, of the cells as it left them. The moduli, the formation energy and any dielectric constant are VASP's, of the cells as VASP had left them. A cell counts as relaxed if no force is over 0.15 eV/Å. A learned potential proposes how the ions follow a strain or a field, and directions in which it slides are pinned. That can leave one cell's modulus a fifth too high. The moduli are Voigt's averages, an upper bound. Neighbours are counted within 0.4 Å of the sum of their covalent radii but not across four-membered rings, and their means are over the atoms. The mean bond length averages each kind of bond's median. The formation energy is from the elements' crystals and molecules, whose runs had their own cutoff and k-meshes, with no correction. The electrons' responses are plain r²SCAN's. The spectrum is our DFT code's, of independent electrons on a 2×2×2 mesh, with the empty bands raised by HSE06's shift. Tauc's line is fitted where α is 100,000 to 400,000 per cm. The index is at 1550 nm, from that spectrum alone. The index leaves out the defects' absorption, below the Tauc gap or under 0.25 eV in r²SCAN. From that cut up to the foot of the range of Tauc's fit, or to 0.2 eV above the cut if that is higher, ε₂ is capped by a curve of Tauc's form, (1 − cut/E)², which is scaled to meet the spectrum there, so that ε₂ falls to zero with no step. That shape is a choice. The cut, and the share of ε₂ that the cap keeps, are the whole glass's. A nearly gapless cell's index can be a fifth from the others'. In plain r²SCAN this cell's gap is 0.66 eV at Γ, but 0.59 eV on the spectrum's mesh, so a gap at Γ overstates its band gap.", "check_against_measurements": {"summary": "Against measurements on chalcogenide films and glasses, this method's mean error, and its root-mean-square error in a change, were: density 3% low and 4% (32 cases, and 1 with no value); Young's modulus 14% low and 20% (32 cases); index 7% high and 11% (18 cases); dielectric constant κ 4% high and 24% (8 cases, and 2 with no value); Tauc gap 22% low and 29% (27 cases). Over amorphous materials of all sorts, they were 1% high and 2% for 50 bond lengths, and 1% high and 13% for 53 coordination numbers. Between like materials the Tauc gap did no better than predicting no change. There were too few cases to judge dielectric constant κ. No formation energy or thermal conductivity was compared. The check didn't have the cap on the spectrum, or our DFT code's relaxation, spectra and levels, so the errors with those are untested.", "properties": {"density": {"bar": "met", "least_change_taken_as_resolved": "10%"}, "Young's modulus": {"bar": "missed, with an error in a change of 20%, against a bar of 13% and 44% for predicting no change", "least_change_taken_as_resolved": "22%"}, "refractive index": {"bar": "missed, with an error in a change of 11%, against a bar of 3.5% and 22% for predicting no change", "least_change_taken_as_resolved": "13%"}, "mean bond length": {"bar": "missed, with an error in a change of 2.7% among films, against a bar of 2% and 22% for predicting no change", "least_change_taken_as_resolved": "4%"}, "mean coordination number": {"bar": "missed, with an error in a change of 13% (15% among films), against a bar of 10% and 69% for predicting no change", "least_change_taken_as_resolved": "17%"}}, "failed": {"Tauc gap, between like materials": "an error in a change of 29%, against a bar of 9% and 24% for predicting no change"}}, "atoms_in_the_cell": {"Ge": 30, "Se": 33, "Te": 37}, "density_g_per_cm3": 4.755, "youngs_modulus_gpa": null, "mean_coordination": 2.64, "mean_bond_length_angstrom": 2.527, "formation_energy_ev_per_atom": -0.068, "refractive_index": 3.152, "tauc_gap_ev": 0.974, "bulk_modulus_gpa": null, "shear_modulus_gpa": null, "hse06_gap_between_levels_at_gamma_ev": 1.004, "failures": ["It gave no response to a field. As VASP had left it, its gap in r²SCAN is under 0.25 eV, which is too narrow for a finite field."], "structure_from_the_learned_potential": {"cubic_cell_side_angstrom": 14.822, "positions_angstrom": {"Ge": [[13.854, 2.13, 1.785], [4.104, 9.009, 6.347], [5.553, 12.057, 8.404], [7.468, 0.597, 8.449], [0.777, 3.821, 11.362], [12.294, 14.222, 9.64], [8.983, 5.831, 3.708], [13.929, 6.653, 12.612], [7.69, 2.526, 2.442], [5.114, 2.943, 7.225], [8.46, 1.757, 14.237], [1.959, 9.575, 12.589], [8.042, 8.692, 1.603], [5.347, 0.681, 9.68], [2.998, 3.78, 4.975], [14.235, 14.719, 3.959], [0.21, 11.794, 8.655], [5.788, 10.445, 3.754], [12.006, 6.633, 9.074], [2.458, 5.59, 12.0], [0.964, 5.182, 3.086], [11.037, 4.645, 6.392], [6.724, 8.496, 13.621], [5.11, 7.584, 10.472], [8.017, 14.272, 11.659], [4.113, 11.97, 13.773], [0.529, 12.618, 12.193], [10.123, 11.581, 10.431], [12.44, 11.622, 3.713], [12.758, 3.011, 9.334]], "Se": [[11.206, 4.653, 10.065], [10.799, 4.354, 4.053], [14.123, 4.513, 1.537], [1.297, 7.087, 13.548], [14.591, 12.535, 3.077], [5.959, 7.747, 0.958], [7.821, 12.023, 11.032], [3.965, 14.049, 8.479], [3.202, 4.443, 2.673], [9.058, 14.332, 13.762], [6.982, 4.637, 3.329], [14.464, 10.438, 11.893], [2.841, 12.54, 11.667], [9.786, 7.115, 1.879], [10.414, 9.379, 11.33], [0.05, 13.763, 10.047], [0.181, 3.749, 9.047], [7.494, 2.526, 7.057], [11.604, 12.953, 11.63], [12.57, 1.43, 11.041], [12.713, 6.28, 6.829], [4.588, 2.917, 9.529], [5.78, 0.233, 11.971], [0.723, 4.401, 5.318], [8.983, 5.501, 7.288], [13.713, 4.275, 12.758], [2.964, 6.661, 9.959], [8.157, 9.909, 3.652], [9.236, 0.735, 10.024], [8.557, 9.816, 14.404], [1.009, 1.207, 2.767], [4.49, 5.059, 6.36], [9.788, 2.5, 1.276]], "Te": [[13.029, 7.79, 2.973], [2.197, 10.188, 9.253], [2.159, 10.718, 0.246], [12.975, 10.508, 14.476], [2.503, 2.697, 14.367], [12.159, 7.756, 14.128], [7.173, 6.431, 12.111], [1.912, 1.582, 11.951], [11.07, 11.236, 1.534], [5.124, 9.876, 12.161], [14.694, 0.148, 6.508], [10.465, 11.899, 7.803], [1.612, 8.702, 6.942], [11.953, 0.826, 3.248], [13.445, 1.124, 14.21], [1.111, 12.531, 6.374], [11.001, 13.313, 4.987], [11.834, 2.232, 7.018], [14.17, 7.525, 10.158], [9.208, 5.392, 13.866], [0.958, 7.765, 2.86], [9.12, 3.229, 12.209], [8.681, 7.482, 5.662], [7.68, 13.246, 7.079], [7.574, 0.681, 4.315], [9.795, 8.015, 9.273], [4.56, 8.128, 3.93], [5.478, 12.346, 1.943], [6.091, 1.985, 0.463], [14.788, 13.483, 14.641], [5.951, 8.401, 8.121], [7.936, 13.44, 2.557], [12.709, 9.444, 5.133], [4.399, 4.54, 13.398], [4.523, 11.562, 5.853], [3.577, 1.401, 5.811], [12.829, 10.419, 8.442]]}}, "structure_relaxed_by_dft": {"cubic_cell_side_angstrom": 14.917, "positions_angstrom": {"Ge": [[0.473, 2.194, 1.249], [3.943, 9.259, 6.195], [5.852, 11.982, 8.367], [7.608, 0.569, 8.602], [0.747, 3.953, 11.533], [12.527, 14.603, 9.925], [8.81, 5.647, 3.866], [13.98, 6.795, 12.658], [7.67, 2.352, 2.457], [5.257, 2.907, 7.285], [8.344, 1.572, 14.322], [1.949, 9.667, 12.353], [8.081, 8.459, 1.566], [5.462, 0.553, 9.753], [3.176, 4.0, 5.101], [14.394, 14.412, 3.513], [0.486, 12.651, 8.453], [5.828, 10.501, 3.61], [11.889, 6.726, 9.282], [2.398, 5.852, 11.935], [0.941, 5.218, 3.284], [10.743, 4.663, 6.747], [6.72, 8.54, 13.652], [4.985, 7.806, 10.365], [8.114, 14.197, 11.764], [4.168, 12.095, 13.843], [0.654, 12.659, 12.233], [10.459, 11.785, 10.413], [12.55, 11.41, 3.724], [12.591, 3.185, 9.825]], "Se": [[11.155, 4.919, 10.588], [10.552, 4.135, 4.435], [14.141, 3.984, 2.185], [1.258, 7.334, 13.535], [14.847, 12.066, 3.456], [5.96, 7.64, 0.828], [8.115, 11.97, 11.024], [4.222, 13.905, 8.56], [3.207, 4.608, 2.774], [9.079, 14.272, 13.908], [6.844, 4.45, 3.3], [14.61, 10.567, 11.744], [2.975, 12.666, 11.694], [9.717, 6.775, 1.964], [10.901, 9.63, 11.309], [0.176, 14.16, 10.388], [14.87, 3.731, 9.29], [7.634, 2.557, 7.322], [11.85, 13.123, 11.752], [12.473, 1.581, 11.501], [12.539, 6.176, 7.054], [4.428, 2.673, 9.507], [5.841, 14.902, 12.037], [0.969, 4.681, 5.614], [8.734, 5.677, 7.562], [13.923, 4.453, 13.057], [2.758, 7.068, 9.935], [8.164, 9.742, 3.574], [9.338, 0.67, 10.231], [8.737, 9.532, 14.466], [1.457, 0.636, 2.772], [4.702, 5.106, 6.565], [9.692, 2.49, 1.164]], "Te": [[12.859, 7.623, 2.977], [2.341, 10.835, 8.971], [2.085, 10.758, 0.024], [12.927, 10.373, 14.429], [2.596, 2.893, 14.739], [12.121, 7.672, 14.169], [6.94, 6.333, 12.081], [1.853, 1.757, 12.367], [11.186, 11.031, 1.515], [5.22, 10.047, 12.191], [13.923, 0.351, 5.909], [10.789, 12.233, 7.842], [1.44, 9.275, 6.831], [12.205, 0.066, 2.232], [13.664, 0.953, 14.719], [1.429, 14.512, 6.87], [11.077, 13.41, 4.555], [11.379, 2.32, 7.668], [14.129, 7.637, 10.182], [8.53, 5.164, 14.1], [0.677, 7.719, 2.727], [8.748, 3.101, 12.275], [8.545, 7.456, 5.7], [7.884, 13.387, 7.137], [7.742, 0.571, 4.379], [9.727, 8.183, 9.57], [4.374, 8.334, 3.775], [5.721, 12.324, 1.773], [6.032, 1.662, 0.561], [0.438, 13.228, 14.77], [5.769, 8.519, 7.996], [8.244, 13.272, 2.858], [12.595, 9.243, 5.184], [4.575, 5.125, 13.212], [4.791, 11.737, 5.789], [3.983, 1.572, 5.435], [13.366, 11.064, 8.006]]}}, "structure_as_vasp_had_left_it": {"cubic_cell_side_angstrom": 14.906, "positions_angstrom": {"Ge": [[14.017, 1.943, 1.723], [4.04, 9.052, 6.361], [5.754, 12.043, 8.526], [7.617, 0.605, 8.452], [0.781, 3.921, 11.443], [12.449, 14.373, 9.671], [8.868, 5.754, 3.806], [13.937, 6.709, 12.655], [7.629, 2.465, 2.413], [5.16, 2.893, 7.196], [8.495, 1.787, 14.272], [1.948, 9.593, 12.616], [8.079, 8.665, 1.663], [5.54, 0.659, 9.726], [2.987, 3.829, 5.002], [14.258, 14.64, 3.979], [0.373, 12.087, 8.594], [5.806, 10.447, 3.774], [12.072, 6.717, 9.121], [2.437, 5.709, 12.126], [0.825, 5.124, 3.141], [10.96, 4.695, 6.539], [6.765, 8.596, 13.714], [5.126, 7.729, 10.571], [8.22, 14.389, 11.683], [4.112, 12.133, 13.855], [0.589, 12.673, 12.253], [10.307, 11.7, 10.457], [12.504, 11.536, 3.792], [12.807, 3.117, 9.479]], "Se": [[11.308, 4.797, 10.247], [10.649, 4.242, 4.228], [13.994, 4.33, 1.709], [1.189, 7.208, 13.653], [14.713, 12.37, 3.392], [6.007, 7.751, 0.94], [8.008, 12.11, 11.081], [4.19, 14.035, 8.605], [3.098, 4.499, 2.693], [9.289, 14.503, 13.775], [6.88, 4.561, 3.317], [14.573, 10.503, 11.944], [2.898, 12.684, 11.7], [9.759, 7.017, 1.982], [10.752, 9.52, 11.306], [0.1, 13.924, 10.179], [0.161, 3.795, 9.121], [7.545, 2.479, 6.987], [11.779, 13.073, 11.65], [12.582, 1.468, 11.126], [12.731, 6.253, 6.869], [4.597, 2.824, 9.499], [5.975, 0.232, 12.026], [0.719, 4.422, 5.413], [8.945, 5.586, 7.48], [13.817, 4.334, 12.886], [2.964, 6.826, 10.103], [8.173, 9.892, 3.72], [9.405, 0.762, 10.008], [8.679, 9.79, 14.57], [1.02, 1.008, 2.806], [4.511, 5.042, 6.401], [9.747, 2.537, 1.276]], "Te": [[12.877, 7.734, 2.871], [2.334, 10.467, 9.224], [2.089, 10.849, 0.167], [13.116, 10.43, 14.625], [2.477, 2.892, 14.499], [12.038, 7.821, 14.052], [7.193, 6.534, 12.179], [1.981, 1.726, 12.069], [11.202, 11.334, 1.525], [5.187, 10.064, 12.268], [14.539, 0.312, 6.52], [10.582, 11.942, 7.816], [1.541, 8.936, 7.008], [12.01, 0.618, 3.091], [13.675, 1.12, 14.203], [1.499, 13.25, 6.604], [11.094, 13.308, 5.029], [11.694, 2.301, 7.247], [14.248, 7.593, 10.216], [9.109, 5.42, 14.019], [0.724, 7.667, 2.718], [9.081, 3.308, 12.274], [8.633, 7.462, 5.733], [7.81, 13.288, 7.114], [7.596, 0.547, 4.218], [9.839, 8.047, 9.432], [4.447, 8.218, 3.904], [5.487, 12.262, 1.891], [6.098, 1.924, 0.378], [0.21, 13.549, 14.698], [5.89, 8.431, 8.156], [7.94, 13.424, 2.397], [12.659, 9.295, 5.119], [4.406, 4.673, 13.498], [4.69, 11.589, 5.946], [3.648, 1.424, 5.664], [13.14, 10.645, 8.222]]}}, "notes_on_the_results": {"why_null": "Values of youngs_modulus_gpa, bulk_modulus_gpa and shear_modulus_gpa that aren't known to be sound are left out."}, "run_times": ["melt and quench on a learned NEP in LAMMPS, and an anneal on PET-MAD-S 1.6, 6 runs (100 atoms): 913 to 975 s each on 4 vCPUs (AMD EPYC).", "r²SCAN+rVV10 relaxation in our DFT code, 6 runs (100 atoms): 98 to 356 s each on 8 vCPUs (AMD EPYC).", "r²SCAN optical spectrum and HSE06 levels in our DFT code, 6 runs (100 atoms): 119 to 206 s each on 16 vCPUs (AMD EPYC, Intel Xeon)."]}